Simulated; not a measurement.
{"fragment": "CH3NCH", "formula": "C2H4N", "face": "ε-TaN(10-11)", "about": "Part of a network of reactions for the thermal atomic layer deposition of TaN on itself. The slab was cut from the crystal at rev-vdW-DF2's lattice (a = 5.210, c = 2.913 Å), and is 9.2 Å thick, with its lowest 58% of atoms held and N outermost. In rev-vdW-DF2 it had the lowest surface energy of 12 endings with the film's own formula, of 4 low-index faces that aren't polar, each in its smallest cell. In rev-vdW-DF2's tests of this slab with Cl, CO and an adatom, a finer k-mesh than the energies' moved an energy of adsorption by up to 0.02 eV (0.7%), a wider cell (where the site was the same) by 0.006 eV (0.3%), and more held layers by 0.03 eV (1.1%), where the percentages are of those energies' mean size. Vibrations are taken on a rigid slab, so by the reduced mass the stretch of a bond to one of its N, other than H's, can be a quarter or more too low. The film is taken to be this form of the crystal, though it may grow in another, or be amorphous.", "method": "Plane-wave PAW DFT. rev-vdW-DF2 made the structures and vibrations, from starts that learned potentials proposed, and r²SCAN+rVV10, optB88-vdW and RPBE are single points on those structures. optB88-vdW is close kin to rev-vdW-DF2, so their agreement shows little, and RPBE has no dispersion, so it binds large fragments too weakly. A star marks what is adsorbed. Each fragment is alone in its cell on a clean face, where a film that grows is crowded and rough. Energies are electronic, with no zero-point energy unless they say so. The slab is Ta48N48, with its lowest 56 atoms held, in a cell of 1.12 nm² by 25 Å, with a dipole correction. Its k-mesh is 2×2 shifted for structures and 3×3 shifted for energies, which are extrapolated from a Gaussian smearing of 0.2 eV. Each energy had a search for lower electronic states. rev-vdW-DF2's also tested for a magnet, and the other methods have spin only where it found one. Free molecules and solids were relaxed in rev-vdW-DF2 too, in cells and meshes of their own, and each method has one cutoff for them and the slab. Atoms count as bonded within 1.22 times the sum of their covalent radii plus 0.1 Å, and hollows of different stacking aren't told apart. Wavenumbers are with the slab held still, so by the reduced mass the stretch of a bond to one of its atoms is too low, by up to about half where that atom is much the lighter.", "search": "The learned potential PET-MAD relaxed 112 starts, which were made by docking it at random sites. It then tried 64 changes to the lowest. Another learned potential relaxed 144 more starts. DFT relaxed 5 of the proposed structures.", "known_errors": ["Against 9 binding energies of H, O and small molecules on Ru, Rh and Ir, derived from measurements, the mean absolute error was 0.33 eV (29% of the mean size) in rev-vdW-DF2, 0.49 (43%) in r²SCAN+rVV10, 0.33 (29%) in optB88-vdW and 0.29 (25%) in RPBE. In rev-vdW-DF2, all of them were too strong. RPBE's error is mostly that of NH₃ and two alkanes, which it binds too weakly or not at all. In rev-vdW-DF2, 7 differences between them of over 0.2 eV (0.61 on average) were 25% off, and 100% had the right sign. So rev-vdW-DF2 missed our pass mark (0.2 eV and 25%, with differences under 50% off and 85% right in sign). Trends between faces are barely tested. No measured case had a halogen, a precursor or a large ligand, or was on Mo or a compound.", "A random 75 early fragments were searched again, about three times as hard and from another seed. In rev-vdW-DF2 that found a state over 0.1 eV lower (3% of a mean formation energy) in 6 of them, by at most 0.8 eV. The larger ones among them had had about 50 to 65 starts on PET-MAD, where later ones have 112."], "first_starts_that_became_something_else_on_PET-MAD": {"CH3NC* + H*": 5}, "formation_energy_eV": {"reaction": "2 CH4(g) + NH3(g) → CH3NCH* + 3.5 H2(g)", "rev-vdW-DF2": 0.09, "r²SCAN+rVV10": 0.17, "optB88-vdW": 0.01, "RPBE": 1.31, "range": "1.30 eV, 329% of their mean size (0.16 eV without RPBE)", "signs": "too near zero to tell"}, "in_rev-vdW-DF2": {"bonded": "C to 3 Ta; N to 2 Ta", "bonds_to_the_slab_Å": {"C1–Ta(s)": [2.21, 2.43, 2.6], "N3–Ta(s)": [2.11, 2.27]}, "own_bonds_Å": {"C1–H2": 1.1, "C1–N3": 1.41, "N3–C4": 1.46, "C4–H5": 1.1, "C4–H6": 1.1, "C4–H7": 1.1}, "bader_charge_e": -1.13, "bader_charges_e": {"C1": -0.36, "H2": 0.04, "N3": -1.22, "C4": 0.33, "H5": 0.04, "H6": 0.01, "H7": 0.01}, "work_function_eV": {"clean": 4.28, "with_it": 3.86}, "d_band_centre_of_the_bonded_atoms_when_clean_eV": 0.94, "largest_move_of_a_slab_atom_Å": 0.15, "wavenumbers_cm-1": "136 166 195 270 309 367 422 601 795 914 1084 1106 1183 1212 1397 1431 1439 2915 2966 2975 3032", "poses_and_their_eV_above_it_on_the_structures_mesh": [["C to 3 Ta; N to 2 Ta", 0.0], ["C to 2 Ta; N to 2 Ta", 0.16]], "structure_Å": "C1 0.00 0.00 0.60; H2 0.44 -0.41 1.52; N3 -1.09 0.87 0.80; C4 -1.65 1.07 2.14; H5 -2.47 1.80 2.07; H6 -0.88 1.43 2.83; H7 -2.06 0.12 2.53; Ta(s) 1.21 -0.42 -1.20; Ta(s) -2.19 -0.36 -0.76; Ta(s) -0.06 2.16 -0.52"}, "run_times": ["a search for a fragment's poses with the learned potential PET-MAD (103 atoms): 435 s on 16 vCPUs (AMD EPYC).", "relaxations with a learned potential, and not DFT (103 atoms): 20 s on one shared H100.", "rev-vdW-DF2 relaxation of a slab, 6 runs (96 to 103 atoms): 72 to 336 s each on 16 vCPUs (AMD EPYC, Intel Xeon).", "rev-vdW-DF2 single point on a slab, with a search for lower electronic states, 3 runs (96 to 103 atoms): 51 to 1,028 s each on 16 vCPUs (AMD EPYC, Intel Xeon).", "r²SCAN+rVV10 single point on a slab, with a search for lower electronic states, 2 runs (96 to 103 atoms): 499 to 514 s each on 16 vCPUs (AMD EPYC, Intel Xeon).", "optB88-vdW single point on a slab, with a search for lower electronic states, 2 runs (96 to 103 atoms): 78 to 217 s each on 16 vCPUs (AMD EPYC, Intel Xeon).", "RPBE single point on a slab, with a search for lower electronic states, 2 runs (96 to 103 atoms): 109 to 153 s each on 16 vCPUs (Intel Xeon).", "rev-vdW-DF2 force constants of an adsorbate by finite differences in the DFT code, 2 runs (103 atoms): 630 to 1,509 s each on 16 vCPUs (AMD EPYC, Intel Xeon)."]}